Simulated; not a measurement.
{"formula": "PdIrBr6", "space_group": "C2/m", "property": "electric field gradients and quadrupole couplings", "method": {"name": "r²SCAN+rVV10", "program": "dft", "known_error": "These runs use the DFT code's usual PAW data, as the ground state did."}, "notes": ["The gradients are for atoms at rest. Vzz is the tensor's principal value of largest size. A coupling is the size of eQVzz/h, for the isotope's tabulated quadrupole moment Q (Stone, IAEA, INDC(NDS)-0833, 2021). A site's number counts its element's sites in the structure's order.", "Spin–orbit coupling is left out, which can move the gradients at and beside Ir. In our tests it moved some heavy elements' by next to nothing, and Bi's in Bi₂Se₃ by over half.", "The gradients are those of the magnetic state, whose order, uneven filling of the orbitals or slight distortion can give a site a gradient or an asymmetry that the structure's symmetry forbids. Where it makes a site's atoms differ, the largest is given. An NQR line leaves out the hyperfine field of that order, which would split it.", "The gradient at Ir depends on how its open d shell is filled, which spin–orbit coupling, left out here, can change. In our tests on four salts of Fe with nearly degenerate d orbitals, the splittings were mostly 1.6 to 3 times too large.", "The remaining notes are on the crystal's structure and ground state.", "Without a U, r²SCAN+rVV10 can turn an insulating oxide or halide with moments into a metal.", "The magnetic orders were compared without spin–orbit coupling, which is strong on Ir, and can change which is lowest.", "r²SCAN+rVV10 can give a metal moments that are too large, or that the real one lacks, and can choose the wrong order."], "caution": "Some of these results are doubtful; see the notes after them.", "structure": {"cell": {"a": 6.616, "b": 10.69, "c": 6.659, "beta": 114.75}, "sites": [["Pd", "2a", 0, 0, 0], ["Ir", "2d", 0, 0.5, 0.5], ["Br", "4i", 0.2779, 0, 0.7161], ["Br", "8j", 0.2459, 0.1596, 0.2454]], "relaxed_in": "r²SCAN+rVV10", "starting_structure": "a calculated one from the Alexandria database"}, "values": {"sites": {"Pd": {"Vzz_1e21_V_per_m2": null}, "Ir": {"Vzz_1e21_V_per_m2": 6.41, "asymmetry": 0.98, "isotope": "191Ir", "quadrupole_coupling_size_MHz": 126, "highest_NQR_line_MHz": 72.7}, "Br1": {"Vzz_1e21_V_per_m2": 38.1, "asymmetry": 0.6, "isotope": "79Br", "quadrupole_coupling_size_MHz": 284, "highest_NQR_line_MHz": 150}, "Br2": {"Vzz_1e21_V_per_m2": -43.8, "asymmetry": 0.25, "isotope": "79Br", "quadrupole_coupling_size_MHz": 327, "highest_NQR_line_MHz": 165}}}, "ground_state": {"method": "r²SCAN+rVV10", "program": "dft", "energy_above_hull_meV_per_atom": 71, "magnetic_order": "antiferromagnetic"}, "notes_on_the_results": {"notes": ["In 10²¹ V/m², Vzz comes out as −21.5 (asymmetry 0.07) at Pd. That isn't given as a value, since it's what is left of large parts that cancel, on which our codes have disagreed.", "At Ir, a coarser mesh of k-points changes the gradient by 7%.", "By Löwdin's projections in the DFT code, Ir's d orbitals hold 7.67 electrons, and dxy + dx²−y² − (dxz + dyz)/2 − dz² is +0.02, with z along the axis of Vzz. These counts move charge from anions to cations, so they compare only between sites with like neighbours, and to about 0.03 electron. A positive imbalance makes Vzz more positive, but uneven p orbitals, which aren't counted, often outweigh it.", "The gradient at Ir is less sure than the known error says.", "At Br1 and Br2, a coarser mesh of k-points may change the gradient by up to a quarter, or by 0.04 × 10²¹ V/m² where it is small.", "Where the asymmetry is near 1, Vzz's sign and axis say little.", "The remaining notes are on the crystal's structure and ground state.", "We don't give the band gap with spin–orbit coupling, which is in doubt."]}, "run_times": {"this_property": ["r²SCAN+rVV10 single point with electric field gradients (16 atoms, 500 k-points, spin-polarised): 2.5 min on 16 vCPUs (Intel Xeon).", "r²SCAN+rVV10 single point with electric field gradients on a coarser k-mesh as a check (16 atoms, 216 k-points, spin-polarised): 88 s on 16 vCPUs (Intel Xeon).", "r²SCAN+rVV10 single point (16 atoms, 256 k-points, spin-polarised): 2.1 min on 16 vCPUs (Intel Xeon).", "Together these used 96 vCPU-minutes."]}}